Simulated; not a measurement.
{"formula": "Zr4C2As", "space_group": "Cmcm", "property": "optical response and colour of a metal", "method": {"name": "r²SCAN", "program": "dft", "known_error": "In our tests on 21 metals, its reflectance near 633 nm missed the measured one by 4 percentage points in the median, but by 19 to 28 in copper, TiN and AuAl₂, and in an earlier test by 38 in VN."}, "notes": ["The spectrum is that of independent particles, without local fields or spin–orbit coupling. The free electrons' damping isn't calculated, but taken as 0.1 eV. The transitions between bands are smeared by 0.1 eV, and their lifetimes, which would smooth peaks and dips, are left out.", "A reflectance is a flat surface's at normal incidence, and the colour is that of its mirror reflection in daylight. They and ε are means over polarisations. The film is free-standing and has that mean ε, and the sunlight is AM1.5G. The sphere is far smaller than the wavelength, and a value for a range is a mean over photon energy.", "The lowest plasmon is taken as the first energy at which ε₁ rises through zero with an ε₂ under 2, or under 5 if that zero is sharp. The strongest peak of energy loss can lie far higher. Over 8 eV ε₁ often grazes zero, so the plasmon can be many eV wide, and another zero could have counted. Its energy hasn't been tested against measurement."], "values": {"unscreened_plasma_energy_of_free_electrons_eV": 2.87, "least_unscreened_plasma_energy_over_polarisations_eV": 2.17, "polarisation_of_plasmon_and_onset": "along a", "lowest_plasmon_eV": 18.99, "interband_onset_eV": null, "reflectance_percent": {"450 nm": 41, "550 nm": 40, "633 nm": 44, "650 nm": 46}, "permittivity_at_633_nm": {"ε1": 2.3, "ε2": 13}, "interband_ε2": {"0.5 eV": 34, "0.75 eV": 36, "1 eV": 36, "1.25 eV": 28, "1.5 eV": 21, "2 eV": 13, "3 eV": 13, "5 eV": 9.3}, "colour_CIELAB": {"L*": 70, "a*": 2, "b*": 1, "C*": 2}, "sunlight_absorbed_by_an_opaque_piece_percent": 50, "daylight_through_a_10_nm_film_percent": 34, "width_of_hyperbolic_range_eV": 0.0, "absorption_of_a_small_sphere_in_water_um2_per_um3": {"400 to 700 nm": 14, "700 to 1350 nm": 5.7}, "mean_interband_ε2_from_800_to_2500_nm": 31}, "structure": {"cell": {"a": 3.475, "b": 11.195, "c": 11.707}, "sites": [["Zr", "4a", 0, 0, 0], ["Zr", "4c", 0, 0.4277, 0.25], ["Zr", "8f", 0, 0.2644, 0.6074], ["C", "8f", 0, 0.3641, 0.0628], ["As", "4c", 0, 0.1079, 0.25]], "relaxed_in": "r²SCAN", "starting_structure": "a calculated one from the Alexandria database"}, "ground_state": {"method": "r²SCAN", "program": "dft", "energy_above_hull_meV_per_atom": 42, "magnetic_order": "none"}, "notes_on_the_results": {"notes": ["The free electrons' plasma energy is 2.87 eV (3.5 along a, 2.7 along b and 2.2 along c). The plasmon is given for light polarised along a, where the crystal conducts best. That polarisation's ε₁ first rises through zero at 0.57 eV, but with an ε₂ of 33 that is too damped to count as a plasmon. The lowest zero that is sharp, or has little loss, is the plasmon at 18.99 eV.", "Up to 8 eV, the mean ε₂ of the transitions between bands has a local peak of 35 at 1.0 eV. For light polarised along a, the ε₂ of the transitions between bands is already over 1 at 0.3 eV, the lowest energy that is looked at, so no onset is given. A clear window, in which it stays under 1 just above the plasmon, is looked for only where the plasmon lies under 5 eV.", "At 633 nm, depending on the polarisation, it reflects 44% along a, 46% along b and 43% along c, a contrast of 3 points.", "The absorption of a small sphere of it in water has no strong, clear peak between 0.5 and 5 eV, but rises to 48 μm² per μm³ by 5 eV. The sphere's plasmon needs ε₁ near −3.5 and a small ε₂.", "From 1.12 eV to 1.96 eV, ε₁ is negative for one polarisation and positive for another, and that is the widest of several such stretches. But to count as hyperbolic it has to be larger in size than ε₂ in both, and no such range is 0.05 eV wide. Within that stretch it comes nearest at 1.28 eV, where ε is −5.4 + 28i along a, −2.1 + 29i along b and 5.4 + 24i along c."]}, "run_times": {"this_property": ["r²SCAN single point with independent-particle optics (14 atoms, 324 k-points, 181 bands, k·p interpolation between the k-points): 2.3 min on 4 vCPUs (AMD EPYC)."]}}